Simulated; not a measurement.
{"formula": "NaPO3", "space_group": "P-1", "property": "point defect", "of": {"defect": "Li on Na's site", "site": ["Na", "2i", 0.4215, 0.7434, 0.7017]}, "method": {"name": "HSE06 supercell at one k-point, with the atoms held where r²SCAN left them after a search in PBEsol, and corrected for its size", "program": "VASP 6.6.1, with our DFT code for the band gap and the permittivities, and pydefect 0.10.1 for the correction"}, "notes": ["An electron that might trap itself beside it wasn't sought.", "The remaining notes are on the crystal's structure and ground state.", "The gap in r²SCAN is typically 20 to 30% too narrow, by our tests."], "caution": "Some of these results are doubtful; see the notes after them.", "structure": {"cell": {"a": 7.017, "b": 7.066, "c": 7.832, "alpha": 93.61, "beta": 103.12, "gamma": 90.01}, "sites": [["Na", "2i", 0.0551, 0.2516, 0.2799], ["Na", "2i", 0.256, 0.4769, 0.0148], ["Na", "2i", 0.4215, 0.7434, 0.7017], ["P", "2i", 0.0405, 0.7369, 0.3187], ["P", "2i", 0.2806, 0.9461, 0.1162], ["P", "2i", 0.3792, 0.2644, 0.6784], ["O", "2i", 0.0431, 0.5623, 0.2016], ["O", "2i", 0.1271, 0.7334, 0.5099], ["O", "2i", 0.132, 0.9133, 0.2424], ["O", "2i", 0.1772, 0.1839, 0.7105], ["O", "2i", 0.2424, 0.8062, 0.962], ["O", "2i", 0.2755, 0.1541, 0.0956], ["O", "2i", 0.3658, 0.2694, 0.4873], ["O", "2i", 0.4415, 0.4381, 0.7968], ["O", "2i", 0.4893, 0.9124, 0.247]], "relaxed_in": "r²SCAN", "starting_structure": "a calculated one from the Materials Project"}, "values": {"stable_charges": null, "transition_levels": null}, "ground_state": {"method": "r²SCAN", "program": "our DFT code", "energy_above_hull_meV_per_atom": 0, "magnetic_order": "none"}, "notes_on_the_results": {"notes": ["Charges from +2 to −2 were calculated, in a supercell of 90 atoms whose images lie 10.0 Å apart. There, at one mean-value k-point, away from Γ, VASP relaxed 17 defect structures with PBEsol, and then, with r²SCAN, the best at each charge that the defect held. A relaxation stops, often at its first step in the second functional, once it is predicted to gain under 4 meV more in the first or 8 meV in the second, and that gain is counted. One that runs out of steps may have up to 50 meV left. The size correction (after Kumagai and Oba) uses a static permittivity of 4.6 to 5.8 by axis. Of three sites it is on the one that is lowest at a charge of 0, by 0.04 and 0.06 eV in PBEsol. Its other charges were started only there, and on another site its levels may differ.", "VASP then ran HSE06 on two of the defect's structures and on the perfect cell, with the atoms held. Those are the states that were stable in r²SCAN or might become so, and the hybrid hasn't tested any other charge. The valence-band top is the perfect cell's highest level, moved by r²SCAN's step from its k-point to the true top, and the gap of 7.2 eV is HSE06's by our DFT code.", "Its levels in HSE06 aren't settled, since the study in r²SCAN, with self-interaction taken out, traps a hole on it, and the hybrid binds it less than that study does, and by under 0.6 eV if at all, on a structure from that study.", "Counting from the valence-band top, the study from r²SCAN's energies, in the same gap, has (+1/0) at 1.32 eV. That study's energy at a charge of +1 isn't plain r²SCAN's, whose self-interaction tends to spread a carrier. The trapped hole's energy is taken from its orbital, as calculated in the same structure without that carrier. Not all of that study's levels are settled.", "These further numbers aren't settled. By HSE06's own states, at +1 and 0, (+1/0) lies 0.05 eV above the valence-band top."], "on_the_method": {"known_error": "This sort of defect wasn't checked systematically, but donors' levels deeper than 0.1 eV were 0.3 eV from measured ones on average, and anion vacancies' 0.5 eV."}}, "run_times": {"this_property": ["Our DFT code, r²SCAN single point (30 atoms, 24 k-points): 26 s on 4 vCPUs (Intel Xeon Platinum 8259CL).", "Our DFT code, HSE06 single point with band energies (30 atoms, 18 k-points, bands at 1 k-point): 1.8 min on 16 vCPUs (AMD EPYC).", "Our DFT code, r²SCAN single point with band energies (30 atoms, 48 k-points, bands at 4 k-points): 10 s on 16 vCPUs (AMD EPYC).", "Our DFT code, r²SCAN DFPT Γ-point phonons, permittivity and Born charges with their ground state (30 atoms, 24 k-points, further k-points of its own for the field's response): 53 s on 16 vCPUs (AMD EPYC).", "pydefect, finite-size charge corrections, 21 runs: 3 to 7 s each on 4 vCPUs (AMD EPYC), summing to 77 s.", "Its runs, timed or not, include those on the perfect crystal, and the semilocal search for the defect's structures."]}}